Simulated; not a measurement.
{"formula": "HfZrPdZn", "space_group": "P4mm", "property": "plasma frequency and Fermi velocity", "method": {"name": "r²SCAN", "program": "The DFT code and BoltzTraP2 26.3.1", "known_error": "In our tests on 28 metals, its plasma frequencies missed the measured ones by 13% in the median and were mostly too high, most of all in the magnets Fe and FeSn, at 1.7 and 2.6 times the measured."}, "notes": ["BoltzTraP2 interpolated the bands from 580 irreducible k-points. The sums over the Fermi surface are at 300 K, without spin–orbit coupling. The plasma frequency is Drude's, unscreened. All electrons are taken to have one mean free path λ, which isn't calculated. Correlations that make electrons heavier are left out.", "These are the figures of the magnetic order that is given, and can change much with that order."], "caution": "The crystal's structure or ground state is in some doubt; see the notes after the results.", "structure": {"cell": {"a": 3.356, "c": 6.482}, "sites": [["Hf", "1a", 0, 0, 0], ["Zr", "1a", 0, 0, 0.497], ["Pd", "1b", 0.5, 0.5, 0.7766], ["Zn", "1b", 0.5, 0.5, 0.2425]], "relaxed_in": "r²SCAN", "starting_structure": "a calculated one from the Alexandria database"}, "values": {"plasma_frequency_eV": 3.39, "rms_fermi_velocity_1e5_m_per_s": 3.45, "resistivity_times_mean_free_path_1e-16_ohm_m2": 16.3, "lowest_plasma_frequency_eV": 3.05, "highest_plasma_frequency_eV": 3.55, "resistivity_times_mean_free_path_along_best_axis_1e-16_ohm_m2": 15.2, "resistivity_times_mean_free_path_along_worst_axis_1e-16_ohm_m2": 19.1}, "ground_state": {"method": "r²SCAN", "program": "dft", "energy_above_hull_meV_per_atom": 73, "magnetic_order": "antiferromagnetic", "kind_of_order_is_decided_in_this_method": false}, "notes_on_the_results": {"notes": ["The plasma frequency is 3.55 eV in the ab plane and 3.05 along c, with a root mean square of 3.39. On their own k-mesh, these sums have 0.68 states per eV and atom at the Fermi level.", "The resistivity times λ is 15.2 × 10⁻¹⁶ Ω m² in the ab plane and 19.1 along c, with a harmonic mean of 16.3.", "The remaining notes are on the crystal's structure and ground state.", "The magnetic order is undecided, since the lowest states are too close to rank with confidence. DFT often gives a metal weak moments that the real one lacks, so this one's may not be real.", "In its magnetic order, a distortion strains the crystal by up to 0.3%, which is averaged out in the structure that is given."]}, "run_times": {"this_property": ["r²SCAN single point with band energies, 5 runs (8 atoms, 1,600 k-points, spin-polarised): from 76 s (bands at 240 k-points) to 95 s (bands at 320 k-points) on 16 vCPUs (AMD EPYC), summing to 7.2 min.", "BoltzTraP2, band interpolation and Boltzmann transport, 3 runs (8 atoms): from 6 s (14 bands, 92 irreducible k-points) to 7 s (12 bands, 580 irreducible k-points) on 4 vCPUs (AMD EPYC), summing to 20 s.", "Together these used 2.0 vCPU-hours."]}}